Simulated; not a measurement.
{"formula": "LaBiSb2", "space_group": "P4/mmm", "property": "band gap", "method": {"name": "HSE06, without phonons or spin–orbit coupling", "program": "dft", "known_error": "In our tests HSE06 closed several narrow gaps, of up to 0.3 eV, and an optical one of 0.75 eV. A zero can also be false where the real crystal has a lower symmetry."}, "structure": {"cell": {"a": 5.099, "c": 4.469}, "sites": [["La", "1a", 0, 0, 0], ["Bi", "1c", 0.5, 0.5, 0], ["Sb", "2e", 0, 0.5, 0.5]], "relaxed_in": "r²SCAN+rVV10", "starting_structure": "a calculated one from the Alexandria database"}, "values": {"band_gap_eV": 0.0, "band_gap_with_spin_orbit_eV": null}, "ground_state": {"method": "r²SCAN+rVV10", "program": "dft", "energy_above_hull_meV_per_atom": 110, "band_gap_eV": 0.0, "band_gap_with_spin_orbit_eV": 0.0, "magnetic_order": "none"}, "notes_on_the_results": {"notes": ["HSE06 with spin–orbit coupling wasn't run, since so plain a metal would have no gap with it either."]}, "run_times": {"this_property": ["HSE06 single point with band energies (4 atoms, 128 k-points, bands at 6 k-points): 13 s on 16 vCPUs (AMD EPYC)."]}}